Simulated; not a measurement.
{"series": "Gases splitting across Sn–O in amorphous ZnSnO₃", "what_changes": "the gas", "about": "These values are gathered from the members' own records, and the series may have further members that aren't given here. A pair of members is compared in the methods that have both. The methods disagree on it if two put it in opposite orders, each by more than any stated margin, and it's otherwise too close to tell if one is within that margin. Signs are counted likewise. A percentage is null where the mean size is within the margin. Agreement between methods doesn't show that they're right.", "quantities": [{"quantity": "the lowest top over the free gas, in eV", "methods_and_checks": ["Plane-wave PAW DFT in VASP 6.6.1, at Γ, in periodic amorphous cells with no surface, which a learned potential quenched or annealed and DFT relaxed. The learned potential PET-MAD searched the bonds, and r²SCAN+rVV10 repeated a few. The other methods are single points at its structures. A molecule H–Y splits across a bond M–X, to give M–Y and X–H. It reacts, with no second one to help it, and energies have no zero-point term. A top is a path's highest saddle, and its barrier counts from the lowest minimum found before it, inside the film. A lowest value is among the few bonds that DFT repeated, and a typical one is a mean over about three near the potential's median. Energies over the free gas include the strain of making room in a cell of fixed volume, which a surface would spare, and which can outweigh the bonds' own energies in a dense film or for a large molecule. At a metal, Y usually ends among several cations, of which M is only one and needn't be the nearest, so a film's different bonds can give much the same products. In a silicate X may have no second Si, so that the reaction there cuts no bridge between two Si. These reactions missed our thin check against measurements: the lowest energies of reaction were about 1.1 eV (530%) too low, the measured ones lay between our lowest and typical ones, and one of three orders was wrong. In small molecules all four functionals put such tops about 0.2 eV (15%) under CCSD(T)'s, so their agreement doesn't bound the error. A typical value is also unsure by about 0.2 eV (11 to 27%), from the choice of bonds. In films with a metal, a harder search moved values by up to 0.4 eV (about half their size), and a large molecule's typical ones by far more."], "members": [{"member": "H₂", "note": "Of the 6 bonds studied, the molecule falls apart from a start with the bond already open at 2. The lowest start from which it falls apart lies about 1.4 eV over the free gas, in r²SCAN+rVV10. M and X stay bonded. It isn't known whether the film goes back to what it was once the gas is taken away. The path's stretches weren't all joined by saddles' own descents, so it may have a further hump.", "r²SCAN+rVV10": 1.11, "r²SCAN": 1.27, "rev-vdW-DF2": 1.04, "PBE0-D3(BJ)": 1.24}, {"member": "NH₃", "note": "None is given, as at a bond that DFT didn't try or didn't finish the potential puts the path 0.5 eV or more under DFT's lowest."}, {"member": "H₂O", "note": "Of the 5 bonds studied, the molecule falls apart with no barrier once it's put there at 1 and falls apart from a start with the bond already open at 1. The lowest start from which it falls apart lies about 1.6 eV over the free gas, in r²SCAN+rVV10. M and X stay bonded.", "r²SCAN+rVV10": 0.23, "r²SCAN": 0.51, "rev-vdW-DF2": 0.54, "PBE0-D3(BJ)": 0.31}, {"member": "HF", "note": "Of the 6 bonds studied, the molecule falls apart with no barrier once it's put there at 4 and splits at another bond first at 1. The lowest start with no barrier lies about 0.1 eV over the free gas, in r²SCAN+rVV10. By the potential, the molecule splits at another bond first at 4 of 16 random bonds, so it may have easier ways to react. M and X stay bonded. It isn't known whether the film goes back to what it was once the gas is taken away.", "r²SCAN+rVV10": -0.12, "r²SCAN": 0.12, "rev-vdW-DF2": 0.11, "PBE0-D3(BJ)": 0.16}], "agreement": {"margin": 0.1, "all methods": {"on_each_member's_sign": {"agree": 2, "disagree": 1}, "on_each_pair's_order": {"agree": 3, "disagree": 0}}, "r²SCAN against r²SCAN+rVV10": {"on_each_member's_sign": {"agree": 2, "disagree": 1}, "on_each_pair's_order": {"agree": 3, "disagree": 0}, "mean_difference": 0.227, "mean_absolute_difference_as_percent_of_the_mean_size": 46.6, "mean_absolute_difference_in_changes_between_members_as_percent_of_their_mean_size": 9.8}, "rev-vdW-DF2 against r²SCAN+rVV10": {"on_each_member's_sign": {"agree": 2, "disagree": 1}, "on_each_pair's_order": {"agree": 3, "disagree": 0}, "mean_difference": 0.157, "mean_absolute_difference_as_percent_of_the_mean_size": 41.8, "mean_absolute_difference_in_changes_between_members_as_percent_of_their_mean_size": 30.9}, "PBE0-D3(BJ) against r²SCAN+rVV10": {"on_each_member's_sign": {"agree": 2, "disagree": 1}, "on_each_pair's_order": {"agree": 3, "disagree": 0}, "mean_difference": 0.163, "mean_absolute_difference_as_percent_of_the_mean_size": 33.6, "mean_absolute_difference_in_changes_between_members_as_percent_of_their_mean_size": 16.3}}}, {"quantity": "the barrier at the bond with the lowest top, in eV", "methods_and_checks": ["Plane-wave PAW DFT in VASP 6.6.1, at Γ, in periodic amorphous cells with no surface, which a learned potential quenched or annealed and DFT relaxed. The learned potential PET-MAD searched the bonds, and r²SCAN+rVV10 repeated a few. The other methods are single points at its structures. A molecule H–Y splits across a bond M–X, to give M–Y and X–H. It reacts, with no second one to help it, and energies have no zero-point term. A top is a path's highest saddle, and its barrier counts from the lowest minimum found before it, inside the film. A lowest value is among the few bonds that DFT repeated, and a typical one is a mean over about three near the potential's median. Energies over the free gas include the strain of making room in a cell of fixed volume, which a surface would spare, and which can outweigh the bonds' own energies in a dense film or for a large molecule. At a metal, Y usually ends among several cations, of which M is only one and needn't be the nearest, so a film's different bonds can give much the same products. In a silicate X may have no second Si, so that the reaction there cuts no bridge between two Si. These reactions missed our thin check against measurements: the lowest energies of reaction were about 1.1 eV (530%) too low, the measured ones lay between our lowest and typical ones, and one of three orders was wrong. In small molecules all four functionals put such tops about 0.2 eV (15%) under CCSD(T)'s, so their agreement doesn't bound the error. A typical value is also unsure by about 0.2 eV (11 to 27%), from the choice of bonds. In films with a metal, a harder search moved values by up to 0.4 eV (about half their size), and a large molecule's typical ones by far more."], "members": [{"member": "H₂", "note": "Of the 6 bonds studied, the molecule falls apart from a start with the bond already open at 2. M and X stay bonded. It isn't known whether the film goes back to what it was once the gas is taken away. The path's stretches weren't all joined by saddles' own descents, so it may have a further hump.", "r²SCAN+rVV10": 0.44, "r²SCAN": 0.46, "rev-vdW-DF2": 0.33, "PBE0-D3(BJ)": 0.57}, {"member": "NH₃", "note": "None is given, as at a bond that DFT didn't try or didn't finish the potential puts the path 0.5 eV or more under DFT's lowest."}, {"member": "H₂O", "note": "Of the 5 bonds studied, the molecule falls apart with no barrier once it's put there at 1 and falls apart from a start with the bond already open at 1. M and X stay bonded.", "r²SCAN+rVV10": 0.76, "r²SCAN": 0.76, "rev-vdW-DF2": 0.71, "PBE0-D3(BJ)": 0.77}, {"member": "HF", "note": "Of the 6 bonds studied, the molecule falls apart with no barrier once it's put there at 4 and splits at another bond first at 1. By the potential, the molecule splits at another bond first at 4 of 16 random bonds, so it may have easier ways to react. M and X stay bonded. It isn't known whether the film goes back to what it was once the gas is taken away.", "r²SCAN+rVV10": 0.25, "r²SCAN": 0.25, "rev-vdW-DF2": 0.26, "PBE0-D3(BJ)": 0.3}], "agreement": {"margin": 0.1, "all methods": {"on_each_member's_sign": {"agree": 3, "disagree": 0}, "on_each_pair's_order": {"agree": 2, "disagree": 0, "too_close_to_tell": 1}}, "r²SCAN against r²SCAN+rVV10": {"on_each_member's_sign": {"agree": 3, "disagree": 0}, "on_each_pair's_order": {"agree": 3, "disagree": 0}, "mean_difference": 0.00667, "mean_absolute_difference_as_percent_of_the_mean_size": 1.4, "mean_absolute_difference_in_changes_between_members_as_percent_of_their_mean_size": 3.9}, "rev-vdW-DF2 against r²SCAN+rVV10": {"on_each_member's_sign": {"agree": 3, "disagree": 0}, "on_each_pair's_order": {"agree": 2, "disagree": 0, "too_close_to_tell": 1}, "mean_difference": -0.05, "mean_absolute_difference_as_percent_of_the_mean_size": 11.7, "mean_absolute_difference_in_changes_between_members_as_percent_of_their_mean_size": 23.5}, "PBE0-D3(BJ) against r²SCAN+rVV10": {"on_each_member's_sign": {"agree": 3, "disagree": 0}, "on_each_pair's_order": {"agree": 3, "disagree": 0}, "mean_difference": 0.0633, "mean_absolute_difference_as_percent_of_the_mean_size": 13.1, "mean_absolute_difference_in_changes_between_members_as_percent_of_their_mean_size": 23.5}}}, {"quantity": "the lowest energy of reaction, in eV", "methods_and_checks": ["Plane-wave PAW DFT in VASP 6.6.1, at Γ, in periodic amorphous cells with no surface, which a learned potential quenched or annealed and DFT relaxed. The learned potential PET-MAD searched the bonds, and r²SCAN+rVV10 repeated a few. The other methods are single points at its structures. A molecule H–Y splits across a bond M–X, to give M–Y and X–H. It reacts, with no second one to help it, and energies have no zero-point term. A top is a path's highest saddle, and its barrier counts from the lowest minimum found before it, inside the film. A lowest value is among the few bonds that DFT repeated, and a typical one is a mean over about three near the potential's median. Energies over the free gas include the strain of making room in a cell of fixed volume, which a surface would spare, and which can outweigh the bonds' own energies in a dense film or for a large molecule. At a metal, Y usually ends among several cations, of which M is only one and needn't be the nearest, so a film's different bonds can give much the same products. In a silicate X may have no second Si, so that the reaction there cuts no bridge between two Si. These reactions missed our thin check against measurements: the lowest energies of reaction were about 1.1 eV (530%) too low, the measured ones lay between our lowest and typical ones, and one of three orders was wrong. In small molecules all four functionals put such tops about 0.2 eV (15%) under CCSD(T)'s, so their agreement doesn't bound the error. A typical value is also unsure by about 0.2 eV (11 to 27%), from the choice of bonds. In films with a metal, a harder search moved values by up to 0.4 eV (about half their size), and a large molecule's typical ones by far more."], "members": [{"member": "H₂", "note": "H₂ might instead reduce the cations, with both H on O, which wasn't searched, and may end far lower. M and X stay bonded.", "r²SCAN+rVV10": 0.04, "r²SCAN": 0.17, "rev-vdW-DF2": 0.14, "PBE0-D3(BJ)": 0.03}, {"member": "NH₃", "r²SCAN+rVV10": -0.03, "r²SCAN": 0.32, "rev-vdW-DF2": 0.31, "PBE0-D3(BJ)": -0.02}, {"member": "H₂O", "note": "M and X stay bonded.", "r²SCAN+rVV10": -0.42, "r²SCAN": -0.1, "rev-vdW-DF2": -0.21, "PBE0-D3(BJ)": -0.15}, {"member": "HF", "note": "M and X stay bonded.", "r²SCAN+rVV10": -1.05, "r²SCAN": -0.83, "rev-vdW-DF2": -0.7, "PBE0-D3(BJ)": -0.89}], "agreement": {"margin": 0.1, "all methods": {"on_each_member's_sign": {"agree": 1, "disagree": 0, "too_close_to_tell": 3}, "on_each_pair's_order": {"agree": 5, "disagree": 0, "too_close_to_tell": 1}}, "r²SCAN against r²SCAN+rVV10": {"on_each_member's_sign": {"agree": 1, "disagree": 0, "too_close_to_tell": 3}, "on_each_pair's_order": {"agree": 5, "disagree": 0, "too_close_to_tell": 1}, "mean_difference": 0.255, "mean_absolute_difference_as_percent_of_the_mean_size": 66.2, "mean_absolute_difference_in_changes_between_members_as_percent_of_their_mean_size": 20.8}, "rev-vdW-DF2 against r²SCAN+rVV10": {"on_each_member's_sign": {"agree": 2, "disagree": 0, "too_close_to_tell": 2}, "on_each_pair's_order": {"agree": 5, "disagree": 0, "too_close_to_tell": 1}, "mean_difference": 0.25, "mean_absolute_difference_as_percent_of_the_mean_size": 64.9, "mean_absolute_difference_in_changes_between_members_as_percent_of_their_mean_size": 24.0}, "PBE0-D3(BJ) against r²SCAN+rVV10": {"on_each_member's_sign": {"agree": 2, "disagree": 0, "too_close_to_tell": 2}, "on_each_pair's_order": {"agree": 5, "disagree": 0, "too_close_to_tell": 1}, "mean_difference": 0.108, "mean_absolute_difference_as_percent_of_the_mean_size": 29.2, "mean_absolute_difference_in_changes_between_members_as_percent_of_their_mean_size": 27.0}}}, {"quantity": "a typical top over the free gas, in eV", "methods_and_checks": ["Plane-wave PAW DFT in VASP 6.6.1, at Γ, in periodic amorphous cells with no surface, which a learned potential quenched or annealed and DFT relaxed. The learned potential PET-MAD searched the bonds, and r²SCAN+rVV10 repeated a few. The other methods are single points at its structures. A molecule H–Y splits across a bond M–X, to give M–Y and X–H. It reacts, with no second one to help it, and energies have no zero-point term. A top is a path's highest saddle, and its barrier counts from the lowest minimum found before it, inside the film. A lowest value is among the few bonds that DFT repeated, and a typical one is a mean over about three near the potential's median. Energies over the free gas include the strain of making room in a cell of fixed volume, which a surface would spare, and which can outweigh the bonds' own energies in a dense film or for a large molecule. At a metal, Y usually ends among several cations, of which M is only one and needn't be the nearest, so a film's different bonds can give much the same products. In a silicate X may have no second Si, so that the reaction there cuts no bridge between two Si. These reactions missed our thin check against measurements: the lowest energies of reaction were about 1.1 eV (530%) too low, the measured ones lay between our lowest and typical ones, and one of three orders was wrong. In small molecules all four functionals put such tops about 0.2 eV (15%) under CCSD(T)'s, so their agreement doesn't bound the error. A typical value is also unsure by about 0.2 eV (11 to 27%), from the choice of bonds. In films with a metal, a harder search moved values by up to 0.4 eV (about half their size), and a large molecule's typical ones by far more."], "members": [{"member": "H₂", "note": "It's over 2 bonds. The potential found a path of this reaction's own at only 6 of 16 random bonds. Of the 3 typical bonds studied, the molecule falls apart from a start with the bond already open at 1. M and X stay bonded at 1 of them.", "r²SCAN+rVV10": 1.81, "r²SCAN": 1.95, "rev-vdW-DF2": 1.81, "PBE0-D3(BJ)": 1.84}, {"member": "NH₃", "note": "It's over 3 bonds. M and X stay bonded at 1 of them. A doubt at one of them: It isn't known whether the film goes back to what it was once the gas is taken away. The path's stretches weren't all joined by saddles' own descents, so it may have a further hump. A doubt at one of them: With the gas taken from the path's start, the film relaxes to a form 1.60 eV over its first, so energies over the bare film may be too high by as much, and the barrier off by as much. The path's stretches weren't all joined by saddles' own descents, so it may have a further hump. A doubt at one of them: With the gas taken from the path's start, the film relaxes to a form 0.19 eV over its first, so energies over the bare film may be too high by as much, and the barrier off by as much.", "r²SCAN+rVV10": 2.31, "r²SCAN": 2.66, "rev-vdW-DF2": 2.56, "PBE0-D3(BJ)": 2.34}, {"member": "H₂O", "note": "Of the 2 typical bonds studied, the molecule falls apart with no barrier once it's put there at 1 and falls apart from a start with the bond already open at 1."}, {"member": "HF", "note": "Of the 3 typical bonds studied, the molecule falls apart with no barrier once it's put there at 3."}], "agreement": {"margin": 0.1, "all methods": {"on_each_member's_sign": {"agree": 2, "disagree": 0}, "on_each_pair's_order": {"agree": 1, "disagree": 0}}, "r²SCAN against r²SCAN+rVV10": {"on_each_member's_sign": {"agree": 2, "disagree": 0}, "on_each_pair's_order": {"agree": 1, "disagree": 0}, "mean_difference": 0.245, "mean_absolute_difference_as_percent_of_the_mean_size": 11.9, "mean_absolute_difference_in_changes_between_members_as_percent_of_their_mean_size": 42.0}, "rev-vdW-DF2 against r²SCAN+rVV10": {"on_each_member's_sign": {"agree": 2, "disagree": 0}, "on_each_pair's_order": {"agree": 1, "disagree": 0}, "mean_difference": 0.125, "mean_absolute_difference_as_percent_of_the_mean_size": 6.1, "mean_absolute_difference_in_changes_between_members_as_percent_of_their_mean_size": 50.0}, "PBE0-D3(BJ) against r²SCAN+rVV10": {"on_each_member's_sign": {"agree": 2, "disagree": 0}, "on_each_pair's_order": {"agree": 1, "disagree": 0}, "mean_difference": 0.03, "mean_absolute_difference_as_percent_of_the_mean_size": 1.5, "mean_absolute_difference_in_changes_between_members_as_percent_of_their_mean_size": 0.0}}}, {"quantity": "a typical energy of reaction, in eV", "methods_and_checks": ["Plane-wave PAW DFT in VASP 6.6.1, at Γ, in periodic amorphous cells with no surface, which a learned potential quenched or annealed and DFT relaxed. The learned potential PET-MAD searched the bonds, and r²SCAN+rVV10 repeated a few. The other methods are single points at its structures. A molecule H–Y splits across a bond M–X, to give M–Y and X–H. It reacts, with no second one to help it, and energies have no zero-point term. A top is a path's highest saddle, and its barrier counts from the lowest minimum found before it, inside the film. A lowest value is among the few bonds that DFT repeated, and a typical one is a mean over about three near the potential's median. Energies over the free gas include the strain of making room in a cell of fixed volume, which a surface would spare, and which can outweigh the bonds' own energies in a dense film or for a large molecule. At a metal, Y usually ends among several cations, of which M is only one and needn't be the nearest, so a film's different bonds can give much the same products. In a silicate X may have no second Si, so that the reaction there cuts no bridge between two Si. These reactions missed our thin check against measurements: the lowest energies of reaction were about 1.1 eV (530%) too low, the measured ones lay between our lowest and typical ones, and one of three orders was wrong. In small molecules all four functionals put such tops about 0.2 eV (15%) under CCSD(T)'s, so their agreement doesn't bound the error. A typical value is also unsure by about 0.2 eV (11 to 27%), from the choice of bonds. In films with a metal, a harder search moved values by up to 0.4 eV (about half their size), and a large molecule's typical ones by far more."], "members": [{"member": "H₂", "note": "It's over 3 bonds. The potential found a path of this reaction's own at only 6 of 16 random bonds. M and X stay bonded at 1 of them.", "r²SCAN+rVV10": 1.29, "r²SCAN": 1.43, "rev-vdW-DF2": 1.3, "PBE0-D3(BJ)": 1.22}, {"member": "NH₃", "note": "It's over 3 bonds. M and X stay bonded at 1 of them. A doubt at one of them: It isn't known whether the film goes back to what it was once the gas is taken away. A doubt at one of them: With the gas taken from the path's start, the film relaxes to a form 1.60 eV over its first, so energies over the bare film may be too high by as much, and the barrier off by as much. A doubt at one of them: With the gas taken from the path's start, the film relaxes to a form 0.19 eV over its first, so energies over the bare film may be too high by as much, and the barrier off by as much.", "r²SCAN+rVV10": 1.46, "r²SCAN": 1.82, "rev-vdW-DF2": 1.68, "PBE0-D3(BJ)": 1.53}, {"member": "H₂O", "note": "It's over 2 bonds. The potential found a path of this reaction's own at only 9 of 16 random bonds. M and X stay bonded at 2 of them.", "r²SCAN+rVV10": 0.85, "r²SCAN": 1.15, "rev-vdW-DF2": 1.09, "PBE0-D3(BJ)": 1.09}, {"member": "HF", "note": "It's over 3 bonds. The potential found a path of this reaction's own at only 6 of 16 random bonds. M and X stay bonded at 3 of them. A doubt at one of them: With the gas taken from the path's start, the film relaxes to a form 0.84 eV over its first, so energies over the bare film may be too high by as much. A doubt at one of them: With the gas taken from the path's start, the film relaxes to a form 0.62 eV over its first, so energies over the bare film may be too high by as much. A doubt at one of them: With the gas taken from the path's start, the film relaxes to a form 1.37 eV over its first, so energies over the bare film may be too high by as much.", "r²SCAN+rVV10": -0.44, "r²SCAN": -0.21, "rev-vdW-DF2": -0.12, "PBE0-D3(BJ)": -0.11}], "agreement": {"margin": 0.1, "all methods": {"on_each_member's_sign": {"agree": 4, "disagree": 0}, "on_each_pair's_order": {"agree": 6, "disagree": 0}}, "r²SCAN against r²SCAN+rVV10": {"on_each_member's_sign": {"agree": 4, "disagree": 0}, "on_each_pair's_order": {"agree": 6, "disagree": 0}, "mean_difference": 0.258, "mean_absolute_difference_as_percent_of_the_mean_size": 25.5, "mean_absolute_difference_in_changes_between_members_as_percent_of_their_mean_size": 11.9}, "rev-vdW-DF2 against r²SCAN+rVV10": {"on_each_member's_sign": {"agree": 4, "disagree": 0}, "on_each_pair's_order": {"agree": 6, "disagree": 0}, "mean_difference": 0.198, "mean_absolute_difference_as_percent_of_the_mean_size": 19.6, "mean_absolute_difference_in_changes_between_members_as_percent_of_their_mean_size": 15.5}, "PBE0-D3(BJ) against r²SCAN+rVV10": {"on_each_member's_sign": {"agree": 4, "disagree": 0}, "on_each_pair's_order": {"agree": 6, "disagree": 0}, "mean_difference": 0.143, "mean_absolute_difference_as_percent_of_the_mean_size": 17.6, "mean_absolute_difference_in_changes_between_members_as_percent_of_their_mean_size": 22.3}}}]}